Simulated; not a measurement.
{"formula": "AuVSe2", "space_group": "P6_3/mmc", "property": "effective masses", "method": {"name": "r²SCAN without spin–orbit coupling or phonons, as the bare bands' conductivity masses, averaged over each edge's carriers at 300 K", "program": "The DFT code and BoltzTraP2 26.3.1", "known_error": "We have no test on magnets or on bands as narrow as its holes', whose masses depend strongly on the functional, and whose real carriers often hop as small polarons."}, "notes": ["A carrier's mass is the harmonic mean over directions.", "The distance to the next band is the least at one k-point, among the states within 0.1 eV of the edge.", "The masses are averaged over magnetic domains.", "Spin–orbit coupling on its heavy atoms can change the masses markedly.", "The moments are held in their order, which a real crystal may have lost at 300 K. Another order, even of nearly the same energy, can halve or double a heavy mass.", "The magnetic cell is 4 times as large as the crystal's primitive cell. That folds the bands, so the next band can be the same one, brought from another wavevector.", "The remaining notes are on the crystal's structure and ground state.", "r²SCAN can choose the wrong magnetic order, or give one to a crystal that really has none."], "caution": "Some of these results are doubtful; see the notes after them.", "values": {"electron_mass_mₑ": 1.0, "electron_masses_by_direction_mₑ": {"in the ab plane": 1.4, "along c": 0.62}, "electron_density_of_states_mass_mₑ": 2.6, "effective_density_of_conduction_states_at_300_K_per_cm3": 1e+20, "distance_to_the_next_conduction_band_of_its_spin_eV": 0.0, "hole_mass_mₑ": 3.6, "hole_masses_by_direction_mₑ": {"in the ab plane": 2.8, "along c": 8.4}, "hole_density_of_states_mass_mₑ": 5.0, "effective_density_of_valence_states_at_300_K_per_cm3": 2.8e+20, "distance_to_the_next_valence_band_of_its_spin_eV": 0.0}, "structure": {"cell": {"a": 3.502, "c": 15.716}, "sites": [["Au", "2a", 0, 0, 0], ["V", "2c", "1/3", "2/3", 0.25], ["Se", "4e", 0, 0, 0.1545]], "relaxed_in": "r²SCAN", "starting_structure": "a calculated one from the Alexandria database"}, "ground_state": {"method": "r²SCAN", "program": "dft", "energy_above_hull_meV_per_atom": 69, "magnetic_order": "antiferromagnetic"}, "notes_on_the_results": {"notes": ["The gap of these bands, 0.36 eV, is well under HSE06's, 1.37, but HSE06 can overstate the gaps of such compounds, so either may be the nearer.", "The real crystal may be a metal, without these band edges.", "The remaining notes are on the crystal's structure and ground state.", "A non-collinear magnetic order, of which none was calculated, is likely to be lower.", "In its magnetic order, a distortion shifts atoms by up to 0.05 Å, which is averaged out in the structure that is given.", "Without a U, the gap in r²SCAN of a compound with moments on an open d shell can be several times too narrow."]}, "run_times": {"this_property": ["r²SCAN single point with band energies, 9 runs (32 atoms, 144 k-points, spin-polarised): from 52 s (bands at 2 k-points) to 9.8 min (bands at 160 k-points) on 16 vCPUs, summing to 39 min.", "BoltzTraP2, band interpolation and Boltzmann transport (32 atoms, 16 bands, 694 irreducible k-points): 19 s on 4 vCPUs (AMD EPYC).", "Together these used 10 vCPU-hours."]}}